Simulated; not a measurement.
{"formula": "InMo3Te3", "space_group": "P6_3/m", "property": "Seebeck coefficient against doping and temperature", "of": {"carriers": "electrons"}, "method": {"name": "Boltzmann equation at a constant relaxation time, on r²SCAN's bands with spin–orbit coupling and without rVV10", "program": "The DFT code and BoltzTraP2 26.3.1", "known_error": "In our tests on six undoped semimetals at 300 K, it had the wrong sign in four, and missed the measured coefficients by 9 to 177 μV/K. In later tests with the DFT code on ScAs and WSi₂, whose bands overlap by over 1 eV, it had the right signs, and missed their small coefficients by up to 7 μV/K. Our only test on a doped crystal whose bands overlap by over 0.1 eV in r²SCAN was Cu₃SbSe₄, which is really a semiconductor, and there it missed measured coefficients by up to 340 μV/K."}, "notes": ["BoltzTraP2 interpolated the bands from 406 k-points that symmetry leaves distinct, and misses further points near the edges by about 10 meV.", "Each mass is that of one parabolic band with as many electrons and the same conductivity or Seebeck coefficient. Those are of the electrons alone, and count the undoped crystal's own among them. The Seebeck mass is null where no such band was found.", "While one sign of carrier conducts, the coefficient depends on how the relaxation time changes with energy, and not on its length. The second set of values has scattering in proportion to the density of states, which in doped crystals missed measurements by more, nearly always falling short, and sometimes had the wrong sign. Among undoped semimetals it had the measured sign in CoSi, NbP, NbAs, TaAs and ScAs, but on r²SCAN's bands not in Fe₂VAl.", "Doping only moves the Fermi level in the static crystal's bands, which is crude at 10²¹ per cm³. Phonon drag and polarons are left out, and whether the crystal can be so doped or so heated isn't calculated."], "caution": "Some of these results are doubtful; see the notes after them.", "structure": {"cell": {"a": 9.456, "c": 4.581}, "sites": [["In", "2c", "1/3", "2/3", 0.25], ["Mo", "6h", 0.03, 0.1736, 0.25], ["Te", "6h", 0.373, 0.3073, 0.25]], "relaxed_in": "r²SCAN+rVV10", "starting_structure": "a calculated one from the Materials Project"}, "values": {"net_doping_per_cm3": [1e+18, 1e+19, 1e+20, 1e+21], "seebeck_coefficient_microvolt_per_K": {"300 K": [22, 20, -17, -2], "600 K": [2, 2, -2, -15], "900 K": [-6, -6, -7, -21]}, "seebeck_coefficient_with_scattering_by_density_of_states_microvolt_per_K": {"300 K": [25, 21, -16, 139], "600 K": [18, 18, 23, 101], "900 K": [17, 18, 25, 81]}, "seebeck_coefficient_by_axis_microvolt_per_K": {"a": {"300 K": [-10, -10, -17, -39], "600 K": [-37, -37, -45, -76], "900 K": [-65, -66, -75, -117]}, "c": {"300 K": [22, 20, -17, -1], "600 K": [3, 3, -1, -13], "900 K": [-5, -5, -6, -18]}}, "conductivity_over_relaxation_time_1e18_per_ohm_m_s": {"300 K": [46, 45, 44, 55], "600 K": [50, 50, 49, 55], "900 K": [50, 50, 50, 55]}, "conductivity_over_relaxation_time_by_axis_1e18_per_ohm_m_s": {"a": {"300 K": [1.2, 1.2, 1.3, 2.5], "600 K": [1.2, 1.2, 1.3, 2.4], "900 K": [1.2, 1.2, 1.3, 2.4]}, "c": {"300 K": [130, 130, 130, 160], "600 K": [150, 150, 140, 160], "900 K": [150, 150, 150, 160]}}, "undoped_seebeck_coefficient_microvolt_per_K": {"300 K": 22, "600 K": 2, "900 K": -6}, "undoped_seebeck_coefficient_with_scattering_by_density_of_states_microvolt_per_K": {"300 K": 25, "600 K": 18, "900 K": 17}, "undoped_seebeck_coefficient_by_axis_microvolt_per_K": {"a": {"300 K": -10, "600 K": -37, "900 K": -65}, "c": {"300 K": 23, "600 K": 3, "900 K": -5}}, "undoped_conductivity_over_relaxation_time_1e18_per_ohm_m_s": {"300 K": 46, "600 K": 50, "900 K": 50}, "undoped_conductivity_over_relaxation_time_by_axis_1e18_per_ohm_m_s": {"a": {"300 K": 1.2, "600 K": 1.2, "900 K": 1.2}, "c": {"300 K": 140, "600 K": 150, "900 K": 150}}, "undoped_carriers_of_each_sign_per_cm3": {"300 K": 5.5e+19, "600 K": 9.4e+19, "900 K": 1.6e+20}, "fermi_level_above_the_conduction_band_bottom_eV": {"300 K": [0.16, 0.17, 0.21, 0.35], "600 K": [0.15, 0.15, 0.18, 0.33], "900 K": [0.11, 0.12, 0.15, 0.3]}, "conductivity_mass_in_electron_masses": {"300 K": [0.079, 0.08, 0.09, 0.52], "600 K": [0.13, 0.14, 0.16, 0.53], "900 K": [0.25, 0.25, 0.28, 0.61]}, "seebeck_mass_in_electron_masses": {"300 K": [0.5, 0.51, 0.56, null], "600 K": [0.53, 0.53, 0.56, 0.5], "900 K": [0.65, 0.65, 0.67, 0.72]}, "highest_power_factor_over_relaxation_time_1e10_W_per_m_K2_s": {"300 K": 2.9, "600 K": 1.2, "900 K": 2.5}, "doping_at_that_power_factor_per_cm3": {"300 K": 2e+20, "600 K": 1e+21, "900 K": 1e+21}, "seebeck_coefficient_at_that_power_factor_microvolt_per_K": {"300 K": -24, "600 K": -15, "900 K": -21}, "overlap_of_these_bands_eV": 0.19}, "ground_state": {"method": "r²SCAN+rVV10", "program": "dft", "energy_above_hull_meV_per_atom": 0, "magnetic_order": "none"}, "notes_on_the_results": {"notes": ["The undoped crystal's own electrons and holes change the coefficient by 10 μV/K or more up to 10²⁰ per cm³ at 300 K, up to 10²¹ at 600 K and up to 10²¹ at 900 K, and the second set's often at heavier doping and lower temperature too. Those values, of which some even have their sign reversed, hang on the overlap, and on giving electrons and holes the same relaxation time. r²SCAN can close a real gap.", "The bands have an overlap of 0.19 eV, against an overlap of 0.21 eV without spin–orbit coupling. A narrow gap or an overlap can change much with the method, and these results with it.", "Within 0.3 eV of their bottom, the conduction bands have minima at A (one valley). Valleys with a barrier of under 15 meV between them count as one.", "If the real crystal has a gap, even HSE06 may leave it too narrow or closed, since the structure was relaxed without one, which can move the bonds that set it.", "The undoped values hang on the overlap, and the coefficient above all on the assumption that electrons and holes have the same relaxation time. At 900 K the two sets disagree even in its sign, so the bands alone don't settle it.", "The values without an axis are for grains of all orientations side by side. It can conduct under 5% as well in the plane of a and b as it does at best, so the coefficient there is of little use, and a few carriers of the other sign can set it.", "The highest power factor is sought among the dopings of 10¹⁷ to 10²¹ per cm³ that give the coefficient the carriers' own sign, and leave the Fermi level within 0.5 eV of the overlap. At 600 and 900 K it is still rising at one of those limits. At 300, 600 and 900 K its coefficient is under 100 μV/K in size, so the carriers' own conduction of heat would leave a poor thermoelectric."]}, "run_times": {"this_property": ["r²SCAN single point, 2 runs (14 atoms): 8 s (45 k-points) and 12 s (128 k-points) on 4 vCPUs (AMD EPYC).", "r²SCAN single point (14 atoms, 297 k-points): 9 s on 16 vCPUs (AMD EPYC).", "r²SCAN single point with band energies, 2 runs (14 atoms, 112 k-points): 14 s (bands at 58 k-points) and 26 s (bands at 283 k-points) on 16 vCPUs (AMD EPYC).", "r²SCAN single point with band energies (14 atoms, 112 k-points, bands at 17 k-points): 18 s on 4 vCPUs (AMD EPYC).", "r²SCAN+SOC single point with band energies, 5 runs (14 atoms, 63 k-points): from 22 s (bands at 20 k-points) to 88 s (bands at 124 k-points) on 16 vCPUs (AMD EPYC), summing to 5.1 min.", "BoltzTraP2, band interpolation and Boltzmann transport (14 atoms, 14 bands, 406 irreducible k-points): 13 s on 4 vCPUs (AMD EPYC).", "BoltzTraP2, band interpolation and search for valleys (14 atoms, 14 bands, 406 irreducible k-points): 7 s on 4 vCPUs (AMD EPYC).", "Together these used 99 vCPU-minutes."]}}